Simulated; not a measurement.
{"material": "amorphous SiO₂/largely crystalline HfO₂ with an oxide layer of 75% In and 25% Lu", "family": "dipole layers between amorphous silica and largely crystalline hafnia", "design": {"dopant": "In", "codopant": "Lu", "share": 25}, "added_cations_1e14_per_cm2": {"In": 5.44, "Lu": 1.81}, "method": "Learned potentials made this structure. NEP89 quenched the two films, and PET-MAD relaxed them, and then, with every mass set to 25 u, melted the middle of the stack at 5000 K, held it at 3200 K for 4.5 ps, cooled it to 1400 K in 9 ps and then to 100 K, and relaxed it. r²SCAN at 500 eV (PAW, Γ point, dipole correction) then relaxed it for up to 12 steps, towards 0.12 eV/Å. Atoms tagged 0 stayed where the potentials put them, and those tagged 2 moved as one body. The undoped stacks' and crystalline oxides' values were calculated beforehand in the DFT code, with the same PAW files. A threshold shift is the vacuum step of a blank, which is the same stack with a layer of HfO₂, less this stack's.", "check_against_measurements": "This method missed its check: for six elements, differences between mean shifts were 0.32 V off, where 0.25 was allowed and predicting no change gives 0.44. That supports a large change's direction, and not its size. The other quantities are unchecked. No measured shift was compared for In. No measured shift was compared for Lu.", "limits": "There is no silicon channel, gate metal or fixed charge, and the layer was put at the interface by hand. The potentials have no explicit long-range electrostatics. PET-MAD's energies favour large dipoles more than r²SCAN's do, so it probably exaggerates differences between layers. The slab's free faces can set its gap. The melt's height is fixed by an assumed volume for each oxide, which the added thickness mostly repeats.", "note": "This is one small glass. Its step scatters from glass to glass by 0.6 to 1.2 V, depending on the layer, so only the mean of many is a prediction. A state's shares are as the DFT code divides it among the atoms, and another division would give other shares.", "zero_of_the_shifts": "The blank only adds HfO₂ to HfO₂, which should shift nothing, yet its vacuum step lies 0.26 ± 0.05 V from that of the stack with no layer, for an unknown cause. So the zero of these shifts is unsure by about that much, and those from the blank were mostly more negative than the measured ones. This layer's mean shift is negative from the blank and positive from the stack with no layer, so the calculation doesn't show which way it moves a threshold.", "threshold_shift_of_all_cells_V": {"mean": -0.205, "standard_error": 0.072, "cells": 127, "mean_from_the_stack_with_no_layer": 0.057}, "r2SCAN": {"vacuum_step_hafnia_less_silica_eV": -1.166, "slab_gap_eV": 3.475, "highest_filled_state_shares": {"Si": 0.01, "O": 0.93, "Hf": 0.03, "In": 0.01, "Lu": 0.03}, "lowest_empty_state_shares": {"Si": 0.04, "O": 0.55, "Hf": 0.07, "In": 0.34, "Lu": 0.01}, "threshold_shift_V": -0.667, "largest_force_left_eV_per_angstrom": 0.071, "dopants": {"In": {"effective_coordination_number": 4.94, "oxygen_bond_angstrom": 2.129, "share_of_its_oxygens_on_Si": 0.39, "share_of_its_oxygens_on_Hf": 0.71}, "Lu": {"effective_coordination_number": 5.11, "oxygen_bond_angstrom": 2.191, "share_of_its_oxygens_on_Si": 0.73, "share_of_its_oxygens_on_Hf": 0.45}}, "Si_O_Si_bridges": 39, "oxygens_on_one_Si": 18, "O_O_bonds": 0}, "structure_from_the_learned_potentials": {"cell_angstrom": [10.5, 10.5, 29.0], "elements": "Si O O O O Si O Si O O O O O O O O Si O O O O Si Si O Si Si Si Si O O O O O O O O O Si O O O Si Si O O O Si O Si Si Si Si O O Si O O O O O O O Si Si O O Si Si O Si O O Hf O O O Hf O O Hf O Hf Hf Hf O O O Hf Hf Hf O O O O O O O O O O O Hf O Hf Hf O O O Hf Hf O Hf O Hf O O O O O Hf Hf O O O O O Hf O O O O Hf Hf O Hf O O O O O O O Hf Hf O In O Lu O O In O In In In O O O O O In Lu O O", "tags": "11111001100110100000000001110111011111111100100110011011011010110000000121211111112121121212121212212222112111111121222221222111221221112222122211111111111111111111", "positions_angstrom": [[1.573, 9.635, 11.521], [5.484, 3.396, 10.728], [5.839, 0.634, 15.374], [1.96, 8.19, 10.952], [4.31, 10.482, 10.622], [8.188, 0.898, 6.9], [1.486, 5.811, 5.251], [4.924, 2.94, 12.201], [0.819, 6.267, 12.242], [5.612, 6.841, 7.248], [10.018, 4.666, 8.511], [7.983, 3.11, 9.82], [0.119, 4.118, 13.98], [2.063, 1.444, 7.871], [8.943, 8.977, 10.298], [3.98, 1.221, 5.923], [5.26, 0.381, 6.494], [0.76, 6.857, 7.567], [5.217, 0.581, 8.094], [10.128, 4.132, 6.004], [8.543, 2.496, 7.227], [6.962, 6.324, 8.046], [1.515, 7.2, 6.161], [6.756, 0.891, 6.088], [4.861, 9.972, 9.202], [2.033, 6.57, 11.212], [9.193, 2.204, 10.464], [2.386, 9.208, 14.392], [9.312, 0.175, 5.926], [5.547, 4.178, 13.223], [7.465, 5.016, 11.527], [3.503, 6.191, 11.793], [3.102, 7.544, 6.374], [0.046, 9.776, 12.137], [5.868, 1.715, 12.768], [2.422, 9.986, 12.914], [6.348, 9.408, 9.86], [9.514, 3.116, 13.382], [1.586, 0.084, 10.182], [10.29, 1.703, 9.354], [6.462, 5.361, 9.246], [5.301, 9.664, 15.172], [1.259, 4.335, 5.965], [4.125, 8.691, 8.509], [1.656, 5.795, 9.802], [7.865, 5.227, 7.181], [2.407, 1.551, 6.241], [6.747, 6.355, 13.703], [7.018, 4.936, 13.055], [0.943, 5.465, 8.388], [9.067, 4.085, 7.26], [7.813, 9.138, 9.172], [3.39, 2.758, 12.503], [0.387, 9.993, 7.79], [9.041, 9.906, 11.621], [1.077, 9.58, 15.299], [1.448, 0.438, 5.545], [8.52, 0.87, 11.123], [4.107, 3.117, 15.402], [7.754, 7.709, 8.479], [2.394, 7.614, 14.121], [8.077, 10.421, 8.245], [6.837, 4.185, 10.28], [4.533, 4.354, 16.395], [0.643, 8.482, 5.608], [5.111, 9.277, 6.169], [0.287, 9.986, 6.167], [4.492, 8.036, 7.052], [2.027, 2.975, 5.507], [0.948, 0.635, 8.792], [1.867, 4.512, 7.468], [8.136, 2.422, 16.226], [8.358, 9.748, 22.21], [9.758, 3.005, 11.766], [4.477, 9.741, 23.696], [4.776, 5.778, 15.683], [10.0, 0.907, 19.657], [9.482, 7.339, 14.647], [0.676, 0.782, 17.888], [1.877, 6.32, 18.086], [0.573, 2.647, 19.66], [9.995, 8.092, 19.66], [0.523, 0.987, 23.307], [4.578, 7.795, 19.555], [7.243, 0.999, 21.927], [3.314, 1.087, 18.041], [8.646, 6.342, 20.146], [5.774, 0.994, 23.321], [9.811, 1.306, 16.147], [3.115, 6.232, 22.216], [0.696, 9.761, 20.042], [1.668, 9.734, 23.735], [6.337, 8.431, 18.816], [4.477, 6.236, 23.698], [5.842, 2.868, 19.546], [1.67, 6.232, 23.735], [8.439, 4.533, 18.211], [6.922, 6.248, 23.748], [1.672, 2.733, 23.734], [5.978, 3.739, 16.928], [4.527, 4.492, 21.733], [0.525, 7.985, 23.312], [4.523, 0.989, 21.735], [0.524, 4.485, 23.31], [7.402, 2.716, 18.238], [0.814, 8.268, 18.024], [4.48, 2.744, 23.69], [8.962, 9.908, 16.146], [7.496, 9.738, 17.827], [10.288, 8.308, 16.24], [8.714, 1.036, 18.085], [4.641, 1.178, 19.555], [1.12, 2.438, 16.122], [1.846, 2.612, 18.041], [9.77, 0.999, 21.723], [3.245, 2.717, 20.017], [9.774, 7.993, 21.728], [4.527, 7.984, 21.738], [9.727, 9.748, 23.681], [5.774, 4.494, 23.323], [8.36, 6.248, 22.216], [5.592, 6.029, 19.074], [7.245, 7.996, 21.93], [6.923, 2.746, 23.743], [6.92, 9.746, 23.74], [8.578, 9.691, 19.9], [9.969, 4.487, 19.576], [3.746, 9.753, 20.02], [1.996, 0.984, 21.919], [9.729, 6.242, 23.689], [8.583, 2.717, 20.051], [8.358, 2.749, 22.212], [3.113, 9.735, 22.217], [0.571, 6.329, 19.639], [0.781, 6.049, 14.184], [3.42, 4.455, 17.636], [9.772, 4.496, 21.727], [2.001, 7.983, 21.926], [7.245, 4.501, 21.932], [1.997, 4.484, 21.921], [0.935, 6.544, 16.248], [9.731, 2.744, 23.683], [5.776, 7.992, 23.325], [3.113, 2.736, 22.212], [2.454, 5.016, 14.373], [7.433, 6.412, 18.456], [9.681, 1.701, 14.128], [2.245, 3.005, 14.297], [3.676, 9.606, 15.334], [6.423, 8.772, 16.043], [4.075, 6.205, 13.777], [8.805, 7.874, 17.8], [7.572, 8.149, 14.268], [4.455, 4.432, 19.612], [2.217, 9.8, 18.43], [7.868, 9.494, 12.664], [3.314, 7.92, 18.031], [0.925, 4.473, 18.099], [3.228, 6.21, 20.032], [8.012, 3.805, 13.742], [5.829, 10.273, 12.026], [6.334, 2.541, 15.001], [5.526, 8.996, 13.666], [6.208, 0.696, 18.326]]}, "structure_after_r2SCAN": {"cell_angstrom": [10.5, 10.5, 29.0], "elements": "Si O O O O Si O Si O O O O O O O O Si O O O O Si Si O Si Si Si Si O O O O O O O O O Si O O O Si Si O O O Si O Si Si Si Si O O Si O O O O O O O Si Si O O Si Si O Si O O Hf O O O Hf O O Hf O Hf Hf Hf O O O Hf Hf Hf O O O O O O O O O O O Hf O Hf Hf O O O Hf Hf O Hf O Hf O O O O O Hf Hf O O O O O Hf O O O O Hf Hf O Hf O O O O O O O Hf Hf O In O Lu O O In O In In In O O O O O In Lu O O", "tags": "11111001100110100000000001110111011111111100100110011011011010110000000121211111112121121212121212212222112111111121222221222111221221112222122211111111111111111111", "positions_angstrom": [[1.512, 9.638, 11.506], [5.426, 3.348, 10.588], [5.771, 0.484, 15.116], [1.897, 8.208, 10.912], [4.268, 10.481, 10.596], [8.188, 0.898, 6.9], [1.486, 5.811, 5.251], [4.828, 2.902, 12.043], [0.747, 6.248, 12.124], [5.612, 6.841, 7.248], [10.018, 4.666, 8.511], [7.934, 3.085, 9.732], [-0.026, 4.063, 13.896], [2.063, 1.444, 7.871], [8.923, 8.972, 10.301], [3.98, 1.221, 5.923], [5.26, 0.381, 6.494], [0.76, 6.857, 7.567], [5.217, 0.581, 8.094], [10.128, 4.132, 6.004], [8.543, 2.496, 7.227], [6.962, 6.324, 8.046], [1.515, 7.2, 6.161], [6.756, 0.891, 6.088], [4.861, 9.972, 9.202], [1.997, 6.589, 11.159], [9.147, 2.191, 10.383], [2.286, 9.138, 14.335], [9.312, 0.175, 5.926], [5.424, 4.144, 13.073], [7.389, 4.976, 11.452], [3.474, 6.226, 11.717], [3.102, 7.544, 6.374], [-0.009, 9.784, 12.136], [5.775, 1.694, 12.637], [2.362, 9.977, 12.897], [6.338, 9.411, 9.851], [9.391, 3.062, 13.268], [1.554, 0.112, 10.194], [10.264, 1.695, 9.3], [6.413, 5.353, 9.203], [5.187, 9.521, 15.04], [1.259, 4.335, 5.965], [4.125, 8.691, 8.509], [1.687, 5.791, 9.764], [7.865, 5.227, 7.181], [2.407, 1.551, 6.241], [6.666, 6.275, 13.661], [6.908, 4.878, 12.965], [0.943, 5.465, 8.388], [9.067, 4.085, 7.26], [7.803, 9.139, 9.17], [3.291, 2.71, 12.304], [0.387, 9.993, 7.79], [8.987, 9.921, 11.612], [0.975, 9.509, 15.236], [1.448, 0.438, 5.545], [8.482, 0.873, 11.074], [3.98, 3.011, 15.199], [7.754, 7.709, 8.479], [2.287, 7.558, 14.026], [8.077, 10.421, 8.245], [6.783, 4.148, 10.196], [4.376, 4.232, 16.223], [0.643, 8.482, 5.608], [5.111, 9.277, 6.169], [0.287, 9.986, 6.167], [4.492, 8.036, 7.052], [2.027, 2.975, 5.507], [0.948, 0.635, 8.792], [1.867, 4.512, 7.468], [7.985, 2.309, 16.03], [8.136, 9.642, 21.982], [9.705, 3.02, 11.664], [4.255, 9.636, 23.468], [4.639, 5.68, 15.574], [9.828, 0.79, 19.448], [9.397, 7.243, 14.463], [0.507, 0.664, 17.681], [1.712, 6.208, 17.934], [0.37, 2.542, 19.43], [9.798, 7.971, 19.46], [0.301, 0.881, 23.079], [4.395, 7.696, 19.333], [7.021, 0.894, 21.699], [3.147, 1.0, 17.8], [8.426, 6.233, 19.91], [5.552, 0.888, 23.092], [9.656, 1.182, 15.955], [2.893, 6.126, 21.988], [0.499, 9.649, 19.829], [1.446, 9.628, 23.506], [6.161, 8.324, 18.64], [4.255, 6.13, 23.47], [5.655, 2.744, 19.352], [1.448, 6.126, 23.507], [8.261, 4.418, 17.98], [6.7, 6.142, 23.52], [1.45, 2.627, 23.506], [5.81, 3.612, 16.761], [4.305, 4.386, 21.504], [0.303, 7.879, 23.083], [4.301, 0.884, 21.507], [0.302, 4.379, 23.082], [7.222, 2.59, 18.053], [0.65, 8.14, 17.861], [4.258, 2.638, 23.461], [8.796, 9.784, 15.921], [7.326, 9.631, 17.665], [10.144, 8.197, 16.082], [8.544, 0.919, 17.874], [4.438, 1.068, 19.329], [0.968, 2.33, 15.917], [1.669, 2.522, 17.837], [9.548, 0.893, 21.495], [3.045, 2.611, 19.787], [9.552, 7.887, 21.499], [4.305, 7.878, 21.51], [9.505, 9.642, 23.453], [5.552, 4.388, 23.094], [8.138, 6.142, 21.988], [5.4, 5.926, 18.848], [7.023, 7.89, 21.702], [6.701, 2.64, 23.514], [6.698, 9.64, 23.512], [8.378, 9.585, 19.671], [9.773, 4.381, 19.357], [3.531, 9.65, 19.791], [1.774, 0.879, 21.691], [9.507, 6.137, 23.461], [8.382, 2.613, 19.831], [8.136, 2.643, 21.984], [2.891, 9.63, 21.989], [0.371, 6.213, 19.456], [0.674, 5.961, 14.051], [3.237, 4.304, 17.435], [9.55, 4.39, 21.498], [1.779, 7.877, 21.698], [7.023, 4.395, 21.704], [1.775, 4.378, 21.693], [0.802, 6.45, 16.082], [9.509, 2.638, 23.455], [5.554, 7.886, 23.097], [2.891, 2.63, 21.984], [2.355, 4.931, 14.198], [7.242, 6.283, 18.193], [9.549, 1.614, 13.943], [2.124, 2.913, 14.1], [3.579, 9.509, 15.28], [6.28, 8.63, 15.919], [3.988, 6.166, 13.69], [8.64, 7.762, 17.584], [7.5, 8.086, 14.161], [4.29, 4.317, 19.395], [2.048, 9.694, 18.17], [7.787, 9.508, 12.631], [3.15, 7.815, 17.799], [0.744, 4.379, 17.893], [3.032, 6.104, 19.792], [7.88, 3.711, 13.62], [5.748, 10.221, 12.014], [6.199, 2.437, 14.818], [5.381, 8.831, 13.538], [6.023, 0.582, 18.121]]}, "run_times": ["melt and quench of 2 cells with the learned potential PET-MAD, 64 runs (164 atoms): 2,206 to 5,253 s each on 4 vCPUs (AMD EPYC, Intel Xeon).", "r²SCAN relaxation, 128 runs (164 atoms): 121 to 874 s each on 16 vCPUs (AMD EPYC, Intel Xeon).", "HSE06 single point, 4 runs (164 atoms): 380 to 559 s each on 16 vCPUs (AMD EPYC)."]}